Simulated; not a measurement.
{"formula": "C12H6F4", "space_group": "P-1", "property": "electric field gradients and quadrupole couplings", "method": {"name": "r²SCAN+rVV10", "program": "dft", "known_error": "In our tests on 74 crystals, 83 quadrupole couplings of various elements lay typically 10% from the measured ones, and within 25% four times in five, though small ones can be far off."}, "notes": ["The gradients are for atoms at rest. Vzz is the tensor's principal value of largest size. A coupling is the size of eQVzz/h, for the isotope's tabulated quadrupole moment Q (Stone, IAEA, INDC(NDS)-0833, 2021). A site's number counts its element's sites in the structure's order.", "Our tests had no ²H. Where water or a CH₃, NH₃ or NH₄ group turns, a measured coupling is an average, and can be far smaller.", "The remaining notes are on the crystal's structure and ground state.", "In a crystal of molecules, the gap in r²SCAN+rVV10 was typically 35 to 45% narrower than by G₀W₀ in our tests."], "caution": "Some of these results are doubtful; see the notes after them.", "structure": {"cell": {"a": 5.028, "b": 6.92, "c": 7.423, "alpha": 107.97, "beta": 99.44, "gamma": 107.31}, "sites": [["C", "2i", 0.0719, 0.3208, 0.1528], ["C", "2i", 0.2113, 0.8387, 0.9235], ["C", "2i", 0.3158, 0.457, 0.2205], ["C", "2i", 0.3486, 0.9448, 0.1264], ["C", "2i", 0.3728, 0.9009, 0.8001], ["C", "2i", 0.3907, 0.384, 0.6998], ["H", "2i", 0.2954, 0.3634, 0.818], ["H", "2i", 0.2534, 0.435, 0.6091], ["H", "2i", 0.3844, 0.2252, 0.6057], ["F", "2i", 0.2048, 0.9007, 0.2538], ["F", "2i", 0.2566, 0.8056, 0.6046]], "relaxed_in": "r²SCAN+rVV10", "starting_structure": "a measured one from the Crystallography Open Database"}, "values": {"sites": {"C1": {"Vzz_1e21_V_per_m2": -1.21, "asymmetry": 0.31}, "C2": {"Vzz_1e21_V_per_m2": -0.87, "asymmetry": 0.85}, "C3": {"Vzz_1e21_V_per_m2": -2.74, "asymmetry": 0.01}, "C4": {"Vzz_1e21_V_per_m2": 4.1, "asymmetry": 0.57}, "C5": {"Vzz_1e21_V_per_m2": 4.13, "asymmetry": 0.56}, "C6": {"Vzz_1e21_V_per_m2": 1.58, "asymmetry": 0.07}, "H1": {"Vzz_1e21_V_per_m2": 2.73, "asymmetry": 0.04, "Vzz_axis": "towards a neighbouring C", "isotope": "2H", "quadrupole_coupling_size_MHz": 0.189, "highest_NQR_line_MHz": 0.143}, "H2": {"Vzz_1e21_V_per_m2": 2.75, "asymmetry": 0.04, "Vzz_axis": "towards a neighbouring C", "isotope": "2H", "quadrupole_coupling_size_MHz": 0.19, "highest_NQR_line_MHz": 0.144}, "H3": {"Vzz_1e21_V_per_m2": 2.76, "asymmetry": 0.02, "Vzz_axis": "towards a neighbouring C", "isotope": "2H", "quadrupole_coupling_size_MHz": 0.191, "highest_NQR_line_MHz": 0.144}, "F1": {"Vzz_1e21_V_per_m2": 28.4, "asymmetry": 0.15}, "F2": {"Vzz_1e21_V_per_m2": 28.4, "asymmetry": 0.16}}}, "ground_state": {"method": "r²SCAN+rVV10", "program": "dft", "energy_above_hull_meV_per_atom": 440, "magnetic_order": "none"}, "notes_on_the_results": {"notes": ["Where the asymmetry is near 1, Vzz's sign and axis say little.", "The remaining notes are on the crystal's structure and ground state.", "Its volume ends 7% smaller than in the measured structure from which it began. The calculation leaves out thermal and zero-point expansion."]}, "run_times": {"this_property": ["r²SCAN+rVV10 single point with electric field gradients (22 atoms, 200 k-points): 10 s on 16 vCPUs (AMD EPYC)."]}}